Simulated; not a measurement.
{"formula": "InVO4", "space_group": "Cmcm", "property": "point defect", "of": {"defect": "Mo on V's site"}, "method": {"name": "DD-RSH-CAM supercell at one k-point, with the atoms held where r²SCAN left them after a search in PBEsol, and corrected for its size", "program": "VASP 6.6.1, with our DFT code for the band gap and the permittivities, and pydefect 0.10.1 for the correction", "known_error": "Seventeen donors' levels were 0.19 eV from measured ones on average, but the six deeper than 0.1 eV were 0.4 off and the worst 1.7."}, "notes": ["Charges from +1 to −1 were calculated, in a supercell of 72 atoms whose images lie 9.6 Å apart. There, at one mean-value k-point, away from Γ, VASP relaxed seven defect structures with PBEsol, and then, with r²SCAN, the best at each charge that the defect held. A relaxation stops, often at its first step in the second functional, once it is predicted to gain under 4 meV more in the first or 8 meV in the second, and that gain is counted. One that runs out of steps may have up to 50 meV left. The size correction (after Kumagai and Oba) uses a static permittivity of 7.9 to 10.8 by axis.", "VASP then ran DD-RSH-CAM on three of the defect's structures and on the perfect cell, with the atoms held. Those are the states that were stable in r²SCAN or might become so, and the hybrid hasn't tested any other charge. The valence-band top is the perfect cell's highest level, moved by r²SCAN's step from its k-point to the true top, and the gap of 6.4 eV is DD-RSH-CAM's by our DFT code. DD-RSH-CAM's share of exact exchange falls from 100% at short range to 26% at long range, which is the inverse of the crystal's electronic permittivity, and is half way between at 0.4 Å. Where a band edge is made of d levels whose shell isn't full, DD-RSH-CAM's gap can be far too wide: by 1 to 3 eV in the monoxides from MnO to NiO (Liu et al., 2020, J. Phys.: Condens. Matter 32, 015502). In our tests it is 0.7 eV too wide in TiO₂, whose shell is empty, and in LiCoO₂, whose cobalt has no moment, it is 6.5 eV where HSE06 gives 4.2.", "Only the nearest neighbours are listed, so longer bonds may be left out.", "The remaining notes are on the crystal's structure and ground state.", "In our tests on thirteen oxides of pentavalent V, the gap in r²SCAN was from 13% narrower than the measured one to 30% wider, and more often wider."], "caution": "Some of these results are doubtful; see the notes after them.", "values": {"host_band_gap_eV": 6.38, "stable_charges": [1, 0], "further_charges_may_be_stable": true, "transition_levels": [{"charges": "+1/0", "above_valence_band_eV": 4.71, "below_conduction_band_eV": 1.67}]}, "structure": {"cell": {"a": 5.745, "b": 8.523, "c": 6.645}, "sites": [["In", "4a", 0, 0, 0], ["V", "4c", 0, 0.3599, 0.25], ["O", "8f", 0, 0.248, 0.0458], ["O", "8g", 0.2431, 0.9752, 0.25]], "relaxed_in": "r²SCAN", "starting_structure": "a measured one from the Crystallography Open Database"}, "ground_state": {"method": "r²SCAN", "program": "our DFT code", "energy_above_hull_meV_per_atom": 0, "magnetic_order": "none"}, "notes_on_the_results": {"notes": ["As the Fermi level rises through the gap, the defect's charge goes from +1 to 0. (+1/0) lies 4.71 eV above the valence-band top and 1.67 eV below the conduction-band bottom. No negative state was found to be stable in the gap (but no starting structure put a second electron into the first one's distortion).", "Counting from the valence-band top, the study from r²SCAN's energies, in HSE06's gap of 4.7 eV, has (+1/0) at 3.56 eV. That puts (+1/0) 1.15 eV below HSE06's conduction-band bottom. That study's energy at a charge of 0 isn't plain r²SCAN's, whose self-interaction tends to spread a carrier. The trapped electron's energy is taken from its orbital, as calculated in the same structure without that carrier. Not all of that study's levels are settled.", "At a charge of +1, it has 4 O at 1.72 to 1.81 Å, where V had 4 O at 1.66 to 1.77 Å. At a charge of 0, with one unpaired electron and 86% of the atoms' spin on one Mo, it has 4 O at 1.77 to 1.89 Å, where V had 4 O at 1.66 to 1.77 Å.", "With self-interaction taken out, the study in r²SCAN traps an electron 1.15 eV from the conduction-band bottom, at a charge of 0. Methods can differ by half an eV or more on such a carrier, even on one structure.", "Where Mo has a partly filled d or f shell, its levels are less sure, since its structures and spins are r²SCAN's, and a hybrid too can misplace such a shell. At a charge of −1 the extra electrons spread widely from each of the search's usual starting structures that settled in PBEsol, whose conduction band lies too low. So three distorted starting structures were relaxed again at a k-point where that band lies 0.07 eV higher. None gave a settled structure with those electrons localised in the gap. A DX centre isn't ruled out."]}, "run_times": {"this_property": ["Our DFT code, r²SCAN DFPT permittivity and Born charges with their ground state (12 atoms, 60 k-points, further k-points of its own for the field's response): 8 s on 16 vCPUs (AMD EPYC).", "Our DFT code, RPA@r²SCAN dielectric matrix at one q-point with its ground state (12 atoms, 4 k-points, 679 empty bands, 150 eV screening cutoff): 9 s on 16 vCPUs (AMD EPYC).", "Our DFT code, DD-RSH-CAM single point (12 atoms, 45 k-points): 27 s on 16 vCPUs (AMD EPYC).", "Our DFT code, DD-RSH-CAM's screened stand-in single point with band energies (12 atoms, 45 k-points, bands at 1 k-point): 42 s on 16 vCPUs (AMD EPYC).", "Our DFT code, r²SCAN single point (12 atoms, 60 k-points): 9 s on 4 vCPUs (Intel Xeon Platinum 8375C).", "Our DFT code, HSE06 single point with band energies (12 atoms, 45 k-points, bands at 1 k-point): 47 s on 16 vCPUs (Intel Xeon).", "Our DFT code, r²SCAN single point with band energies (12 atoms, 180 k-points, bands at 4 k-points): 18 s on 4 vCPUs (Intel Xeon).", "Our DFT code, r²SCAN DFPT Γ-point phonons, permittivity and Born charges with their ground state (12 atoms, 60 k-points, further k-points of its own for the field's response): 28 s on 16 vCPUs (AMD EPYC).", "pydefect, finite-size charge corrections, 14 runs: 2 to 4 s each on 4 vCPUs (AMD EPYC), summing to 38 s.", "Its runs, timed or not, include those on the perfect crystal, and the semilocal search for the defect's structures."]}}